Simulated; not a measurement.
{"material": "amorphous Ga₅₉Sn₄₁ oxide", "family": "amorphous oxide semiconductors", "design": {"base": "Ga", "second": "Sn", "second_percent": 41, "third": null, "third_percent": 0, "fourth": null, "fourth_percent": 0}, "nominal_atomic_percent": {"Ga": 21.81, "O": 63.03, "Sn": 15.16}, "method": "One cell of this glass, which learned potentials quenched from the melt and DFT then relaxed. One cell's values scatter about the glass's. Springs kept the hot anions from pairing. So fast a quench leaves more disorder than a real glass has, and the composition may really crystallise or unmix. VASP then calculated the cells in r²SCAN+rVV10 at one k-point, without spin. A cell counts as relaxed if no force is over 0.15 eV/Å. A learned potential proposes how the ions follow a strain or a field, and directions in which it slides are pinned. That can leave one cell's modulus a fifth too high. The moduli are Voigt's averages, an upper bound. Neighbours are counted within 1.32 times the cation's usual distance to its three nearest anions, and their means are over the cations. The mean bond length averages each kind of bond's median. The formation energy is from the elements' crystals and molecules, whose runs had their own cutoff and k-meshes, with no correction. The electrons' responses are plain r²SCAN's. ε∞ is from our DFT code, by perturbation theory on a 3×3×3 mesh, with the cells as VASP had relaxed them. The ions' part of κ is VASP's, with Born charges from a finite field at one k-point. The spectrum is VASP's, of independent electrons on a 3×3×3 mesh, with the empty bands raised by HSE06's shift. Tauc's line is fitted where α is 30,000 to 200,000 per cm, and no gap is given where it ends well below the cells' lowest transitions. The index is at 633 nm, from our DFT code's ε∞, with that spectrum's dispersion.", "check_against_measurements": {"summary": "Against measurements on dense films and bulk glasses of oxides and oxynitrides, this method's mean error, and its root-mean-square error in a change, were: density 1% low and 5% (45 cases); Young's modulus 18% low and 21% (29 cases); index 1% high and 3% (34 cases); dielectric constant κ 3% low and 37% (76 cases); Tauc gap 13% low and 23% (31 cases, and 1 with no value). Over amorphous materials of all sorts, they were 1% high and 2% for 50 bond lengths, and 1% high and 13% for 53 coordination numbers. No formation energy or thermal conductivity was compared. Those cases had ε∞ from VASP's finite field at one k-point, so the index and κ with our DFT code's ε∞ haven't been compared with measurements.", "properties": {"density": {"bar": "met", "least_change_taken_as_resolved": "12%"}, "Young's modulus": {"bar": "missed, with an error in a change of 21% (23% among films), against a bar of 11% and 64% for predicting no change", "least_change_taken_as_resolved": "26%"}, "refractive index": {"bar": "missed, with an error in a change of 4.1% among films, against a bar of 3.5% and 19% for predicting no change", "least_change_taken_as_resolved": "7%"}, "dielectric constant κ": {"bar": "missed, with an error in a change of 37% (45% among films), against a bar of 15% and 90% for predicting no change", "least_change_taken_as_resolved": "57%"}, "mean bond length": {"bar": "missed, with an error in a change of 2.7% among films, against a bar of 2% and 22% for predicting no change", "least_change_taken_as_resolved": "4%"}, "mean coordination number": {"bar": "missed, with an error in a change of 13% (15% among films), against a bar of 10% and 69% for predicting no change", "least_change_taken_as_resolved": "17%"}}}, "atoms_in_the_cell": {"Ga": 22, "O": 63, "Sn": 15}, "density_g_per_cm3": 5.965, "youngs_modulus_gpa": 119.39, "mean_coordination": 5.135, "mean_bond_length_angstrom": 1.973, "formation_energy_ev_per_atom": -1.896, "static_dielectric_constant": 14.215, "refractive_index": 2.031, "bulk_modulus_gpa": 113.732, "shear_modulus_gpa": 45.051, "electronic_dielectric_constant": 3.966, "hse06_gap_between_levels_at_gamma_ev": 2.666, "failures": [], "structure_from_the_learned_potential": {"cubic_cell_side_angstrom": 10.663, "positions_angstrom": {"Ga": [[8.503, 3.312, 5.238], [2.696, 4.985, 7.273], [7.26, 0.227, 4.726], [9.79, 5.646, 3.697], [3.032, 0.913, 8.497], [8.911, 8.647, 9.759], [0.16, 2.216, 7.622], [1.919, 7.298, 5.563], [2.554, 5.262, 10.49], [7.847, 2.925, 1.058], [7.046, 0.792, 7.91], [1.49, 10.399, 1.963], [3.058, 2.374, 2.748], [1.071, 7.172, 2.387], [1.107, 3.736, 4.931], [7.783, 7.108, 1.686], [6.742, 5.573, 4.406], [3.423, 5.574, 3.988], [9.401, 9.06, 3.664], [4.911, 1.885, 0.487], [5.062, 3.605, 8.762], [4.444, 7.578, 1.342]], "O": [[8.782, 5.244, 5.496], [0.602, 5.683, 5.011], [0.492, 8.875, 5.548], [5.792, 9.401, 0.558], [1.182, 3.796, 6.812], [3.482, 4.876, 8.951], [2.929, 9.725, 8.661], [5.526, 9.911, 5.035], [3.74, 7.97, 10.328], [6.459, 6.979, 5.478], [6.864, 5.057, 8.042], [9.028, 7.478, 7.035], [6.683, 3.82, 5.137], [2.484, 10.372, 3.582], [2.581, 3.903, 3.83], [5.788, 3.869, 10.42], [9.195, 2.969, 6.914], [0.172, 5.582, 1.993], [4.268, 1.907, 9.418], [10.231, 7.517, 3.426], [5.532, 10.38, 8.23], [1.411, 6.587, 7.317], [3.567, 5.838, 1.283], [8.873, 10.109, 0.138], [1.027, 1.781, 4.728], [3.909, 0.714, 1.634], [1.583, 1.951, 8.845], [1.36, 1.836, 2.023], [8.579, 9.676, 5.187], [2.353, 7.028, 3.674], [3.332, 5.901, 5.804], [10.085, 3.675, 3.949], [1.074, 4.032, 10.629], [2.911, 8.875, 5.789], [7.261, 7.943, 9.1], [6.822, 3.623, 2.332], [8.362, 10.246, 8.02], [10.465, 10.416, 2.938], [1.601, 8.592, 1.357], [8.55, 1.648, 4.328], [6.105, 6.635, 1.054], [6.766, 1.469, 0.49], [3.972, 3.243, 1.423], [10.569, 8.776, 8.868], [9.778, 5.214, 8.628], [6.604, 1.284, 6.137], [4.583, 8.421, 2.874], [0.332, 0.455, 6.905], [1.226, 0.067, 0.134], [6.789, 2.482, 8.492], [5.099, 7.812, 7.652], [7.946, 8.78, 2.481], [4.277, 3.51, 7.025], [3.378, 0.696, 6.6], [9.762, 2.302, 9.229], [5.129, 5.382, 3.445], [8.033, 5.914, 3.067], [8.548, 4.299, 0.004], [9.508, 2.08, 1.378], [9.092, 7.157, 0.332], [6.528, 0.352, 3.003], [4.276, 1.72, 4.069], [1.278, 6.641, 10.232]], "Sn": [[5.181, 2.575, 5.581], [4.561, 10.326, 3.255], [8.317, 3.757, 8.673], [0.526, 2.014, 10.648], [1.73, 10.603, 5.467], [5.383, 8.733, 9.439], [1.696, 8.719, 9.939], [7.354, 10.358, 1.293], [10.265, 5.852, 6.809], [9.787, 9.428, 6.937], [10.249, 5.493, 0.018], [5.389, 4.736, 1.511], [7.021, 6.898, 7.326], [4.508, 9.51, 6.67], [10.248, 1.748, 3.234]]}}, "structure_relaxed_by_dft": {"cubic_cell_side_angstrom": 10.636, "positions_angstrom": {"Ga": [[8.454, 3.294, 5.226], [2.704, 4.983, 7.265], [7.229, 0.214, 4.724], [9.759, 5.626, 3.675], [3.022, 0.921, 8.471], [8.9, 8.639, 9.73], [0.149, 2.21, 7.604], [1.909, 7.291, 5.543], [2.539, 5.213, 10.489], [7.81, 2.916, 1.049], [7.033, 0.787, 7.916], [1.5, 10.368, 1.948], [3.044, 2.376, 2.725], [1.08, 7.138, 2.355], [1.106, 3.732, 4.926], [7.754, 7.11, 1.682], [6.731, 5.563, 4.409], [3.42, 5.577, 3.966], [9.401, 9.038, 3.684], [4.901, 1.871, 0.476], [5.062, 3.619, 8.739], [4.416, 7.559, 1.35]], "O": [[8.741, 5.236, 5.481], [0.598, 5.681, 4.997], [0.472, 8.857, 5.487], [5.818, 9.386, 0.557], [1.158, 3.806, 6.813], [3.492, 4.881, 8.951], [2.908, 9.697, 8.595], [5.502, 9.885, 5.035], [3.732, 7.966, 10.296], [6.456, 7.003, 5.456], [6.826, 5.047, 8.037], [9.012, 7.457, 7.014], [6.63, 3.802, 5.14], [2.49, 10.334, 3.571], [2.582, 3.899, 3.823], [5.813, 3.861, 10.406], [9.157, 2.961, 6.902], [0.184, 5.532, 1.982], [4.267, 1.912, 9.379], [10.195, 7.484, 3.374], [5.525, 10.34, 8.237], [1.411, 6.59, 7.313], [3.533, 5.827, 1.314], [8.904, 10.094, 0.159], [1.036, 1.776, 4.714], [3.882, 0.698, 1.608], [1.574, 1.963, 8.828], [1.348, 1.833, 2.008], [8.552, 9.644, 5.207], [2.353, 7.039, 3.658], [3.334, 5.901, 5.789], [10.055, 3.663, 3.944], [1.053, 4.003, 10.602], [2.891, 8.871, 5.798], [7.258, 7.905, 9.079], [6.775, 3.57, 2.351], [8.357, 10.21, 8.035], [10.448, 10.393, 2.934], [1.621, 8.565, 1.337], [8.534, 1.624, 4.324], [6.082, 6.626, 1.011], [6.756, 1.446, 0.45], [3.942, 3.252, 1.384], [10.559, 8.743, 8.828], [9.744, 5.2, 8.612], [6.583, 1.284, 6.137], [4.606, 8.392, 2.888], [0.338, 0.446, 6.892], [1.229, 0.06, 0.107], [6.758, 2.488, 8.466], [5.087, 7.782, 7.641], [7.927, 8.774, 2.498], [4.242, 3.522, 7.006], [3.394, 0.732, 6.571], [9.706, 2.27, 9.215], [5.13, 5.393, 3.427], [7.999, 5.873, 3.031], [8.525, 4.301, 0.016], [9.466, 2.055, 1.375], [9.081, 7.149, 0.337], [6.511, 0.369, 2.991], [4.264, 1.708, 4.037], [1.275, 6.618, 10.207]], "Sn": [[5.131, 2.544, 5.583], [4.557, 10.298, 3.237], [8.285, 3.75, 8.664], [0.507, 1.991, 10.617], [1.733, 10.583, 5.446], [5.397, 8.688, 9.431], [1.703, 8.691, 9.893], [7.372, 10.35, 1.3], [10.246, 5.833, 6.799], [9.773, 9.398, 6.925], [10.219, 5.481, 0.016], [5.383, 4.728, 1.51], [7.003, 6.876, 7.304], [4.493, 9.484, 6.676], [10.221, 1.747, 3.224]]}}, "run_times": ["r²SCAN response to a field in our DFT code, 4 runs (100 to 103 atoms): 27 to 28 s each on one H100."]}